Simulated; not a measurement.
{"formula": "Sc8Ge3BiTe4", "space_group": "R-3m", "property": "Bader charges", "method": {"name": "r²SCAN, with Bader's analysis of the density", "program": "our DFT code", "known_error": "In our tests on over 100 crystals, our DFT code's and VASP's mean charges of an element differed by 0.01 e in the median, and by about 0.3 e at most, in perchlorates, where our DFT code's match a calculation with all the electrons."}, "notes": ["Sites are numbered by element in the order of the structure's list, and are given only where an element's atoms differ by 0.05 e or more.", "A Bader charge is not an oxidation state: in a salt it's usually smaller, and in an alloy it also counts how the atoms share the space.", "Our own script averages the atoms' charges, and gives any maximum of the density on a bond between two like atoms of a non-metal or metalloid to those atoms.", "Electrons between the atoms, as in an electride, count as an atom's unless the density has a maximum there.", "The values leave out spin–orbit coupling."], "values": {"mean_charges_e": {"Sc": 1.59, "Ge": -1.95, "Bi": -1.55, "Te": -1.33}, "charges_of_unlike_sites_e": {"Te1": -1.37, "Te2": -1.32}, "mean_basin_volumes_Å3": {"Sc": 12.1, "Ge": 33.0, "Bi": 37.7, "Te": 38.1}}, "structure": {"cell": {"a": 8.142, "c": 20.195}, "sites": [["Sc", "6c", 0, 0, 0.2391], ["Sc", "18h", 0.1584, 0.8416, 0.0924], ["Ge", "9d", 0.5, 0, 0.5], ["Bi", "3b", 0, 0, 0.5], ["Te", "3a", 0, 0, 0], ["Te", "9e", 0.5, 0, 0]], "relaxed_in": "r²SCAN", "starting_structure": "a calculated one from the Alexandria database"}, "ground_state": {"method": "r²SCAN", "program": "our DFT code", "energy_above_hull_meV_per_atom": 19, "magnetic_order": "none"}, "run_times": {"this_property": ["Our DFT code, r²SCAN single point with Bader charges (16 atoms, 8×8×8 k-mesh): 29 s on 16 vCPUs (AMD EPYC)."]}}